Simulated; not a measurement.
{"formula": "CaY3Pt8", "space_group": "P3m1", "property": "orbital make-up of the electronic states", "method": {"name": "r²SCAN, with Löwdin's projections of the states", "program": "our DFT code", "known_error": "In our tests on 61 crystals, our DFT code and VASP agreed within 0.05 eV on a centre and 1 point on a share nine times in ten, but another choice of orbitals often changes a share by 10 to 60% of itself, and typically moves a centre by 0.1 eV, or by 0.3 for an early metal's d and 0.7 for a metal's p."}, "notes": ["Our DFT code projects the states on free atoms' orbitals, made orthogonal by Löwdin's method, and our own script averages over energy, so counts and shares are approximate.", "A shell's centre is the mean energy of the middle 80% of its filled states, over all its element's atoms, and its marks are the means around their 10% and 90% points. Its count includes its share of the bonds, so a formally empty shell has one too.", "Energies are from the Fermi level, and states are counted down to −12 eV, or −17 for Y 4d. A shell may have gaps between its marks, so its centre is a mean and needn't be a level. Weight in a distant band can pull a mark far out, and the centre too.", "Densities of states are of both spins, and are converged to about 5%, except beside narrow peaks and in dips. Those at the Fermi level are averaged over about 0.1 eV, so beside a steep edge they take in its tail.", "The rest of the states lies in shells that aren't named, such as most elements' outer s, or in no orbital, as between the atoms. Most metals' empty p shells aren't projected on, so their neighbours' counts and shares take in part of that weight.", "The empty d shell of Ca is projected on for the shares, and not for the counts.", "The d shells of Ca and Y are wide enough to take in part of the neighbours' states, so their weight in the filled states and at the Fermi level can be too high.", "These states are calculated without spin–orbit coupling, which would split Pt 5d."], "values": {"filled_shells": {"Y 4d": {"electrons_per_atom": 2.0, "centre_eV": -3.08, "lower_mark_eV": -5.8, "upper_mark_eV": -0.4}, "Pt 5d": {"electrons_per_atom": 9.0, "centre_eV": -3.52, "lower_mark_eV": -5.6, "upper_mark_eV": -1.2}}, "states_at_the_fermi_level_per_eV_per_atom": 0.54, "mean_states_per_eV_per_atom_in_ranges_from_the_fermi_level": {"−1.5 to 0 eV": 0.66, "−0.3 to 0 eV": 0.76, "0 to 0.3 eV": 0.46, "0 to 1.5 eV": 0.55}, "shares_at_the_fermi_level_percent": {"Pt 5d": 44, "Y 4d": 26, "Ca 3d": 4, "the rest": 26}, "states_at_the_fermi_level_per_eV_per_atom_of_its_element": {"Ca 3d": 0.24, "Y 4d": 0.56, "Pt 5d": 0.36}}, "structure": {"cell": {"a": 5.421, "c": 8.827}, "sites": [["Ca", "1a", 0, 0, 0], ["Y", "1a", 0, 0, 0.3664], ["Y", "1b", "1/3", "2/3", 0.5074], ["Y", "1b", "1/3", "2/3", 0.8799], ["Pt", "1c", "2/3", "1/3", 0.4394], ["Pt", "1c", "2/3", "1/3", 0.9394], ["Pt", "3d", 0.4977, 0.5023, 0.1908], ["Pt", "3d", 0.8356, 0.1644, 0.6875]], "relaxed_in": "r²SCAN", "starting_structure": "a calculated one from the Alexandria database"}, "ground_state": {"method": "r²SCAN", "program": "our DFT code", "energy_above_hull_meV_per_atom": 87, "magnetic_order": "none"}, "notes_on_the_results": {"notes": ["Within 1.5 eV of the Fermi level the density of states, per eV and atom and averaged over about 0.1 eV, is highest (0.95) at −0.70 eV. It stays above half of that from −0.83 to +0.13 eV. Within 1.5 eV of the Fermi level it is lowest (0.38) at −0.90 eV."]}, "run_times": {"this_property": ["Our DFT code, r²SCAN single point with density of states, 2 runs (12 atoms, 256 k-points, 1,568-point k-mesh for the density of states): 69 to 92 s each on 16 vCPUs (Intel Xeon).", "Of these, the runs added for the analysis of the shells (methods run: r²SCAN) used 18 vCPU-minutes.", "Of these, the runs added for the analysis of the Fermi level (methods run: r²SCAN) used 25 vCPU-minutes.", "A calculation may also rest on runs that weren't added for it."]}}